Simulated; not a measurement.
{"film": "amorphous In–Zn oxide (In:Zn = 5:1)", "defect": "an oxygen vacancy", "method": "Plane-wave PAW DFT in VASP 6.6.1, with the potentials In_d, Ga_d_GW, Zn, O and H, at 450 eV, in a periodic amorphous cell of about 72 metal atoms, made self-consistent at the one k-point (¼, ¼, ¼). Each run begins with a rough one in PBEsol, which in a charged cell gives a BRMIX warning, as it starts from neutral atoms. Every run is a single point at a structure that r²SCAN relaxed in our DFT code, in a cell that a learned potential had quenched. A defect's structure is a minimum from a search about one site. It needn't be the lowest there, nor its charge the stable one. The cell has one defect for about 100 O, and a uniform background cancels any charge. Its O are matched to the perfect film's by the least movement, which also names any vacant site, and a distance from the defect is from the nearest of that site and its H. r²SCAN and LAK are meta-GGAs, and HSE06 is a screened hybrid. A quadrupole coupling, as NMR sees it, is C_Q = eQV_zz/h, where V_zz is the largest principal value in size of the electric field gradient at the nucleus, with the atoms at rest and no spin. η is that tensor's asymmetry, from 0 to 1, and near 1 the sign of C_Q means little. Q is 2.85783 for ²H, −25.58 for ¹⁷O, 772 for ¹¹⁵In, 107 for ⁷¹Ga and 122 for ⁶⁷Zn, in mb (Pyykkö, Mol. Phys. 116, 1328, 2018), the last good to 8%. The cores are frozen, so their polarisation is left out. The atoms described are any H, any hydroxyl's O, the nearest metal to any H on metal and, where electrons are trapped, the nearby metal or pair of metals whose spheres gain most s electrons in r²SCAN. Beside an H, those must also match the metals that hold the electrons in our DFT code. If that leaves no O or no metal, the most changed one is added, which is that within 4 Å whose 1s level the defect moves most, up or down. In, Ga and Zn count as bonded to O within 2.65, 2.35 and 2.5 Å, and to H within 2.45, 2.2 and 2.25, and H to O within 1.3.", "film's_making": "The film is modelled by 7 cubic, periodic and stoichiometric cells of 174 atoms, with no surface and no hydrogen of their own. A learned potential cooled each from a melt, at 30 K/ps from 1,900 to 700 K, at no pressure. Most compositions were cooled more slowly, but those like this one then tend to crystallise. 1 more of this film's cells was dropped for beginning to crystallise. r²SCAN relaxed the cells to zero pressure, though a cube keeps a shear stress of about 1 GPa, and aged them: it put a vacancy (neutral, and +2) or a proton at each O, or a hydride beside each metal atom, relaxed, undid that and relaxed again, and kept any form that was over 0.04 eV lower with no O–O or metal–metal bond. A wider search can still find lower ones. A sputtered or ALD film isn't made so, and its structure may differ.", "known_errors": "Against PySCF's r²SCAN with all electrons in 11 small molecules, the gradients at In, Ga and Zn were on average 10 to 12% too small with the usual potentials, and 2 to 4% with semicore ones, which free the next s and p shells. With either they were about 4% too small at O, and 3% too large at H. In four cells of amorphous InGaZnO₄, semicore potentials raised In's by 10%, Ga's by 9% and Zn's by 4%. No value here is corrected for that. In five defects' cells with the usual potentials, a cutoff of 600 eV or four k-points moved an element's in r²SCAN by under 1% on average. No larger cell was tried, and no second code has repeated a film.", "lab_check": "Against seven measured couplings of Zn, Ga and O in crystalline oxides and hydroxides, r²SCAN's median miss was 20%, which misses our bar of 15%, LAK's 20% and HSE06's 18%. r²SCAN's were 20 to 26% too small at three Ga, 43% at the one Zn, and up to 17% too large at three O. With semicore potentials, which we tried afterwards, its median miss was 18%. We found none at In or H, or in a film.", "series": "Quadrupole couplings: oxygen vacancies in amorphous In–Zn oxide (In:Zn = 5:1)", "cell": {"name": "cell 6, site 100", "atoms_with_no_defect": "In60 Zn12 O102", "side_Å": 13.24, "film's_density_g/cm³": 6.63}, "charge": "0", "metals_about_the_vacant_site_in_the_perfect_film": "In2Zn", "atoms_within_4_Å_of_the_defect_or_described_below,_by_their_numbers_in_this_cell,_xyz_in_Å": "the vacant site: 0.00 0.00 0.00; Zn 69: 0.17 -0.71 -1.55; In 8: 1.58 1.27 -0.32; In 38: -2.53 0.16 0.10; O 145: -1.73 0.05 -1.92; O 137: 1.86 -0.64 1.86; Zn 65: -0.77 1.54 2.09; O 86: 1.05 1.94 1.73; O 89: -1.86 -0.27 2.15; In 47: -0.12 -1.22 2.75; O 168: 0.12 2.96 -0.66; O 156: 0.25 -2.80 1.40; O 153: -0.02 -2.73 -1.64; O 129: -2.26 2.07 0.89; O 122: -2.72 -1.91 -0.26; O 77: 2.85 -1.74 -0.88; O 102: 1.14 -0.34 -3.26; In 13: -1.30 -3.48 0.15; In 9: 2.39 -2.57 1.32; O 88: 3.64 1.01 -1.23", "about_this_form": ["In r²SCAN this form's highest filled level lies over the conduction edge or within 0.3 eV of it, so in a larger cell the band may take its electrons."], "nuclei": [{"nucleus": "¹⁷O of atom 89", "is": "the most changed O within 4 Å", "neighbours_(and_how_many_O_each_metal_has)": "In at 2.08 Å (5 O), Zn at 2.11 Å (4 O), In at 2.20 Å (5 O), In at 2.36 Å (6 O)", "from_the_defect_Å": 2.85, "in_the_perfect_film": "Zn at 2.02 Å (4 O), In at 2.09 Å (6 O), In at 2.21 Å (6 O), In at 2.29 Å (6 O)", "moved_from_there_Å": 0.24, "in_the_perfect_film_in_r²SCAN": {"C_Q_MHz": 3.54, "η": 0.01}, "C_Q_MHz": {"r²SCAN": 3.53, "LAK": 3.36, "HSE06": 3.71}, "η": {"r²SCAN": 0.65, "LAK": 0.65, "HSE06": 0.67}}, {"nucleus": "¹¹⁵In of atom 8", "is": "a metal with a share of the trapped electrons", "neighbours": "O at 2.21, 2.26, 2.27 and 2.44 Å; nearest metal Zn at 2.73 Å", "from_the_defect_Å": 2.05, "in_the_perfect_film": "O at 2.09, 2.10, 2.16, 2.24, 2.46 and 2.50 Å; nearest metal In at 3.07 Å", "moved_from_there_Å": 0.18, "s_electrons_gained_in_r²SCAN": 0.16, "in_the_perfect_film_in_r²SCAN": {"C_Q_MHz": -241, "η": 0.6}, "C_Q_MHz": {"r²SCAN": 227, "LAK": 232, "HSE06": 241}, "η": {"r²SCAN": 0.76, "LAK": 0.81, "HSE06": 0.78}}], "other_atoms_within_4_Å": {"columns": "the atom (and its neighbours), its distance from the defect in Å, C_Q in MHz in the perfect film in r²SCAN, the same here in r²SCAN, LAK and HSE06, and η here in r²SCAN", "rows": ["Zn 69 (3 O, was 4 O) 1.71 22.7 -8.9 -9.3 -9.5 0.94", "In 38 (5 O, was 6 O) 2.54 -191 -245 -245 -259 0.40", "O 145 (In3Zn) 2.59 -1.20 -1.42 -1.24 -1.44 0.26", "O 137 (In3, was In4) 2.71 4.00 3.73 3.56 4.08 0.69", "Zn 65 (4 O) 2.71 -22.7 -19.5 -19.9 -20.5 0.99", "O 86 (In3Zn) 2.80 2.12 -1.66 -1.70 1.71 0.92", "In 47 (5 O, was 6 O) 3.01 243 177 174 185 0.27", "O 168 (In4) 3.03 3.36 2.91 2.71 3.09 0.35", "O 156 (In4) 3.14 3.64 3.54 3.33 3.74 0.13", "O 153 (InZn3) 3.18 -1.03 1.15 1.08 1.10 0.84", "O 129 (In2Zn2) 3.19 -2.88 -3.12 -2.92 -3.35 0.56", "O 122 (In4, was In3) 3.33 3.77 -2.72 -2.54 -2.93 0.66", "O 77 (In3Zn) 3.45 4.19 5.43 5.21 5.81 0.72", "O 102 (In3Zn) 3.47 3.80 3.22 3.00 3.50 0.79", "In 13 (6 O) 3.72 180 226 225 236 0.41", "In 9 (5 O) 3.75 -206 231 229 248 0.79", "O 88 (In5, was In4) 3.98 -4.27 -3.13 -2.98 -3.13 0.42"]}, "run_times": ["r²SCAN ground state, with core levels and field gradients, in VASP, 2 runs (173 to 174 atoms): 572 to 717 s each on 16 vCPUs (AMD EPYC).", "LAK ground state, with core levels and field gradients, in VASP (173 atoms): 835 s on 16 vCPUs (AMD EPYC).", "HSE06 ground state, with core levels and field gradients, in VASP (173 atoms): 2,064 s on 16 vCPUs (Intel Xeon)."]}